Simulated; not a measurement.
{"material": "amorphous Mg₀.₆Al₀.₄O₁.₂ on InGaP₂", "family": "amorphous insulators on silicon, germanium and other cubic channels", "design": {"channel": "InGaP2", "host": "Mg", "guest": "Al", "share": 0.4, "nitrogen": 0}, "what": "one periodic stack of amorphous Mg₀.₆Al₀.₄O₁.₂ and InGaP₂(001), with two interfaces", "formula": "Al30Ga24In24Mg45O102P40", "method": "A stack is periodic, with two abrupt interfaces on InGaP₂(001), and has no native oxide, interlayer, hydrogen or fixed charge. Both of the channel's faces end in Ga and In. The insulator has just enough extra anions to take the electrons of the faces' cut bonds. The channel is an unstrained, ordered cell of eight atoms, and not a random alloy. The insulator was melted and quenched between the faces by the learned potential PET-MAD, with every mass set to 25 u, under restraints that keep the channel whole, its back bonds free of anions, the anions apart and the film unpolarised. Then r²SCAN relaxed it for up to about eight steps at one k-point, with the channel's inner planes held, and lined up the two sides by the potentials at their atoms. The insulator's edges are medians over 6 cells of the glass alone, which PET-MAD quenched and r²SCAN relaxed. They are from PBE0 with 1/ε∞ of exact exchange, in one snapshot of PET-MAD's zero-point and 300 K vibrations. The channel's edges are HSE06's at r²SCAN's lattice, with the valence edge raised as spin–orbit coupling raises r²SCAN's. The code is our DFT code, but for the channel's lattice and spin–orbit shift and the glass's ε∞, which are VASP's.", "check_against_measurements": {"summary": "This method failed its check, against internal photoemission from one group on 12 channels and photoemission from seven groups on silicon. Between channels, a change in the insulator's conduction edge over the channel's valence edge was 0.68 eV off (root mean square), where 0.5 was allowed and predicting no change gives 0.70. A change of insulator was 0.69 eV off for electrons, against 0.64, and 0.87 for holes, against 0.92. Without silica, both were about twice as far off as predicting no change. Against internal photoemission, the conduction edges of insulators other than silica lay 0.5 eV too low on silicon, on average, and 0.5 eV too high on germanium. Barriers for holes were 0.7 eV too high on average, and Al₂O₃'s and HfO₂'s on silicon 0.9 to 2.3 eV too high. Nine of the alloy channels weren't compared, SiGe among them. The channel's gap, which the barrier for electrons subtracts, is unchecked, as are the density, the permittivity and the bonds.", "properties": {}}, "caveats": ["The potential feels no long-range field, and it sets where the ions near the interface end up, and so the interface's dipole. Melting eight pairs again in r²SCAN moved their mean barriers by up to 0.7 eV, and the standard errors leave that out.", "A stack has a gap if r²SCAN gives it over 0.3 eV at its one k-point. The others are averaged in, and the mean is unsound if they are the majority.", "By our own rule, a cell is partly crystallised if its cations' strongest Bragg peak is over half a perfect crystal's. Glassy ones have 0.15 to 0.4 of it, and some lie between.", "The hybrid's gaps of these glasses can miss those of real films by about 2 eV either way. Silica's is 9.9 eV against a measured 8.9 (Afanas'ev and Stesmans, 2000)."], "this_stack": {"electron_barrier_ev": 1.089, "hole_barrier_ev": 3.569, "r2scan_gap_at_one_k_point_ev": 1.885}, "mean_of_all_stacks": {"electron_barrier_ev": 1.667, "hole_barrier_ev": 2.991, "percent_with_a_gap": 100.0}, "partly_crystallised": false, "strongest_bragg_peak_of_the_cations": 0.215, "mean_atom_of_the_channel_faces": {"bonds_to_insulator_anions": 2.188, "bonds_to_insulator_cations": 0.438, "bonds_along_the_face": 0.0, "share_with_under_four_bonds": 0.0}, "largest_force_left_ev_angstrom": 0.108, "quench_ps": 13.8, "structure_from_learned_potential": {"lattice_angstrom": [[11.355, 0.0, 0.0], [0.0, 11.355, 0.0], [0.0, 0.0, 32.871]], "sites_fractional": [["Ga", 0.0082, 0.9955, 0.4283], ["In", 0.2359, 0.2266, 0.4325], ["Ga", 0.9918, 0.5056, 0.4319], ["In", 0.2639, 0.7658, 0.4153], ["Ga", 0.5075, 0.9832, 0.4288], ["In", 0.7704, 0.2721, 0.4348], ["Ga", 0.5197, 0.5287, 0.43], ["In", 0.7565, 0.7693, 0.4435], ["P", 0.1194, 0.3778, 0.3919], ["P", 0.397, 0.1296, 0.3908], ["P", 0.1122, 0.8795, 0.3806], ["P", 0.3973, 0.6269, 0.3828], ["P", 0.6217, 0.3794, 0.3917], ["P", 0.8877, 0.1295, 0.3912], ["P", 0.6315, 0.8718, 0.3887], ["P", 0.8794, 0.6353, 0.392], ["Ga", 0.0028, 0.2545, 0.3466], ["In", 0.2599, 0.0097, 0.3445], ["Ga", 0.9956, 0.7467, 0.3444], ["In", 0.2513, 0.4983, 0.3455], ["Ga", 0.5046, 0.2546, 0.3466], ["In", 0.7554, 0.0058, 0.3457], ["Ga", 0.5087, 0.757, 0.3438], ["In", 0.7543, 0.5049, 0.3463], ["P", 0.1144, 0.125, 0.3022], ["P", 0.3856, 0.375, 0.3022], ["P", 0.1144, 0.625, 0.3022], ["P", 0.3856, 0.875, 0.3022], ["P", 0.6144, 0.125, 0.3022], ["P", 0.8856, 0.375, 0.3022], ["P", 0.6144, 0.625, 0.3022], ["P", 0.8856, 0.875, 0.3022], ["Ga", 0.0, 0.0, 0.2591], ["In", 0.25, 0.25, 0.2591], ["Ga", 0.0, 0.5, 0.2591], ["In", 0.25, 0.75, 0.2591], ["Ga", 0.5, 0.0, 0.2591], ["In", 0.75, 0.25, 0.2591], ["Ga", 0.5, 0.5, 0.2591], ["In", 0.75, 0.75, 0.2591], ["P", 0.1144, 0.375, 0.2159], ["P", 0.3856, 0.125, 0.2159], ["P", 0.1144, 0.875, 0.2159], ["P", 0.3856, 0.625, 0.2159], ["P", 0.6144, 0.375, 0.2159], ["P", 0.8856, 0.125, 0.2159], ["P", 0.6144, 0.875, 0.2159], ["P", 0.8856, 0.625, 0.2159], ["Ga", 0.0, 0.25, 0.1727], ["In", 0.25, 0.0, 0.1727], ["Ga", 0.0, 0.75, 0.1727], ["In", 0.25, 0.5, 0.1727], ["Ga", 0.5, 0.25, 0.1727], ["In", 0.75, 0.0, 0.1727], ["Ga", 0.5, 0.75, 0.1727], ["In", 0.75, 0.5, 0.1727], ["P", 0.1144, 0.125, 0.1295], ["P", 0.3856, 0.375, 0.1295], ["P", 0.1144, 0.625, 0.1295], ["P", 0.3856, 0.875, 0.1295], ["P", 0.6144, 0.125, 0.1295], ["P", 0.8856, 0.375, 0.1295], ["P", 0.6144, 0.625, 0.1295], ["P", 0.8856, 0.875, 0.1295], ["Ga", 0.0004, 0.9996, 0.0839], ["In", 0.2546, 0.2448, 0.0859], ["Ga", 0.0033, 0.492, 0.086], ["In", 0.2528, 0.749, 0.0863], ["Ga", 0.4983, 0.0015, 0.0879], ["In", 0.7547, 0.2528, 0.0832], ["Ga", 0.5019, 0.5017, 0.0854], ["In", 0.7522, 0.748, 0.0858], ["P", 0.1334, 0.3833, 0.0433], ["P", 0.3805, 0.11, 0.0429], ["P", 0.1154, 0.8673, 0.0423], ["P", 0.3959, 0.6337, 0.0418], ["P", 0.6145, 0.3818, 0.0391], ["P", 0.8994, 0.1348, 0.0357], ["P", 0.6227, 0.8886, 0.0462], ["P", 0.8718, 0.6025, 0.0427], ["Ga", 0.064, 0.239, 0.9968], ["In", 0.2554, 0.9747, 0.9927], ["Ga", 0.0101, 0.7125, 0.0087], ["In", 0.2595, 0.5184, 0.9964], ["Ga", 0.4848, 0.2535, 0.0038], ["In", 0.72, 0.0451, 0.0015], ["Ga", 0.5114, 0.77, 0.0022], ["In", 0.7342, 0.5087, 0.9874], ["Al", 0.6738, 0.1224, 0.6668], ["O", 0.3542, 0.0975, 0.9141], ["O", 0.0668, 0.4854, 0.7056], ["O", 0.607, 0.1018, 0.5509], ["Al", 0.0473, 0.837, 0.9303], ["O", 0.2283, 0.2712, 0.7437], ["O", 0.14, 0.608, 0.5503], ["O", 0.5575, 0.0176, 0.4814], ["O", 0.3835, 0.3521, 0.9725], ["O", 0.25, 0.8175, 0.8567], ["O", 0.5049, 0.7781, 0.8889], ["O", 0.7375, 0.2813, 0.6583], ["Mg", 0.0846, 0.3197, 0.5743], ["O", 0.167, 0.4364, 0.615], ["O", 0.9308, 0.6761, 0.8232], ["O", 0.014, 0.176, 0.7869], ["O", 0.6035, 0.5949, 0.5626], ["Mg", 0.6044, 0.7857, 0.7802], ["Al", 0.2994, 0.3506, 0.619], ["O", 0.964, 0.4216, 0.5421], ["O", 0.4023, 0.7586, 0.521], ["Al", 0.9569, 0.0473, 0.8755], ["Al", 0.8317, 0.3227, 0.6184], ["Al", 0.9255, 0.3155, 0.5056], ["O", 0.8829, 0.7777, 0.6889], ["O", 0.9339, 0.794, 0.9666], ["O", 0.819, 0.9794, 0.5655], ["Mg", 0.7798, 0.7449, 0.8431], ["Al", 0.332, 0.8703, 0.4917], ["O", 0.2173, 0.673, 0.7575], ["Al", 0.935, 0.1666, 0.7382], ["Mg", 0.0264, 0.4944, 0.6467], ["Mg", 0.7869, 0.9172, 0.7115], ["Al", 0.3429, 0.8408, 0.8154], ["Mg", 0.2697, 0.9176, 0.6575], ["O", 0.6554, 0.3794, 0.777], ["Al", 0.5517, 0.9152, 0.8618], ["O", 0.4021, 0.6637, 0.6029], ["O", 0.7934, 0.429, 0.9332], ["Mg", 0.8772, 0.257, 0.821], ["O", 0.011, 0.8324, 0.5387], ["O", 0.057, 0.723, 0.8963], ["Mg", 0.5896, 0.3297, 0.6212], ["O", 0.4442, 0.4133, 0.6075], ["Al", 0.1755, 0.8243, 0.7508], ["Mg", 0.2421, 0.9877, 0.8867], ["Mg", 0.9811, 0.5144, 0.8347], ["Mg", 0.5332, 0.0257, 0.6042], ["O", 0.4327, 0.9567, 0.8307], ["O", 0.0727, 0.3161, 0.9474], ["Mg", 0.282, 0.4171, 0.7076], ["O", 0.7301, 0.1604, 0.8133], ["O", 0.8636, 0.4756, 0.6239], ["Al", 0.6586, 0.2445, 0.5365], ["O", 0.7154, 0.3378, 0.5776], ["O", 0.8653, 0.6327, 0.5387], ["O", 0.1772, 0.1351, 0.9786], ["Mg", 0.3763, 0.8418, 0.5765], ["Mg", 0.695, 0.4323, 0.8837], ["O", 0.5348, 0.9146, 0.7475], ["Al", 0.3315, 0.5931, 0.7833], ["O", 0.6044, 0.9703, 0.6651], ["Mg", 0.2623, 0.2406, 0.9387], ["O", 0.3639, 0.0008, 0.6049], ["O", 0.876, 0.3118, 0.7357], ["Al", 0.9593, 0.4444, 0.7421], ["Mg", 0.4226, 0.4616, 0.9243], ["O", 0.6091, 0.6656, 0.97], ["O", 0.4216, 0.867, 0.9664], ["O", 0.1047, 0.4715, 0.8742], ["O", 0.5254, 0.2929, 0.5155], ["O", 0.0389, 0.152, 0.7015], ["O", 0.4709, 0.1987, 0.7997], ["O", 0.0733, 0.6591, 0.6466], ["O", 0.702, 0.8262, 0.5059], ["O", 0.7727, 0.7807, 0.6099], ["O", 0.172, 0.0635, 0.6464], ["O", 0.3212, 0.2886, 0.6681], ["O", 0.1264, 0.0829, 0.4538], ["Mg", 0.5714, 0.6995, 0.5118], ["Mg", 0.3304, 0.7674, 0.92], ["O", 0.6608, 0.6207, 0.8149], ["O", 0.027, 0.2105, 0.5223], ["Al", 0.0194, 0.794, 0.6642], ["O", 0.2303, 0.3052, 0.8223], ["O", 0.4018, 0.4462, 0.4543], ["O", 0.9491, 0.2246, 0.6056], ["O", 0.3337, 0.5326, 0.8342], ["O", 0.5922, 0.6558, 0.6552], ["Mg", 0.708, 0.3077, 0.7237], ["Mg", 0.2106, 0.1583, 0.6968], ["O", 0.0493, 0.8443, 0.7802], ["Mg", 0.2021, 0.6349, 0.6054], ["O", 0.3708, 0.4702, 0.7549], ["O", 0.4296, 0.7154, 0.7983], ["Mg", 0.0738, 0.7704, 0.8403], ["Al", 0.0037, 0.5698, 0.5296], ["O", 0.3036, 0.2457, 0.4929], ["Al", 0.6341, 0.9579, 0.5278], ["O", 0.5816, 0.1485, 0.9748], ["Mg", 0.1285, 0.5846, 0.9195], ["O", 0.8353, 0.0534, 0.7422], ["Mg", 0.9474, 0.0976, 0.5581], ["O", 0.213, 0.8179, 0.601], ["O", 0.3186, 0.5725, 0.6755], ["Al", 0.7433, 0.5014, 0.7947], ["Mg", 0.7653, 0.6777, 0.6601], ["Mg", 0.4441, 0.1269, 0.5112], ["O", 0.9253, 0.875, 0.4547], ["O", 0.2123, 0.7725, 0.4779], ["O", 0.1931, 0.8891, 0.937], ["Mg", 0.3599, 0.3195, 0.7828], ["O", 0.3741, 0.4978, 0.5333], ["O", 0.8466, 0.5476, 0.7553], ["Mg", 0.7104, 0.1484, 0.8751], ["Al", 0.3997, 0.3742, 0.5004], ["Mg", 0.9344, 0.3342, 0.9165], ["O", 0.6041, 0.2921, 0.8638], ["O", 0.1087, 0.6197, 0.9781], ["O", 0.1035, 0.041, 0.8591], ["Mg", 0.9035, 0.7274, 0.7658], ["Mg", 0.1732, 0.6329, 0.6993], ["O", 0.1172, 0.0356, 0.567], ["O", 0.3837, 0.8859, 0.4418], ["O", 0.3064, 0.5899, 0.9329], ["Mg", 0.7749, 0.5198, 0.5691], ["O", 0.3703, 0.0421, 0.7013], ["Al", 0.4861, 0.9293, 0.698], ["Mg", 0.9965, 0.0953, 0.6494], ["Al", 0.2454, 0.4185, 0.858], ["O", 0.3393, 0.3421, 0.8921], ["O", 0.5784, 0.0479, 0.8873], ["Al", 0.817, 0.8512, 0.9351], ["O", 0.3176, 0.0027, 0.5174], ["Mg", 0.8417, 0.8011, 0.5454], ["O", 0.5577, 0.8803, 0.5695], ["O", 0.8932, 0.98, 0.8331], ["O", 0.2486, 0.2369, 0.5847], ["O", 0.5656, 0.5465, 0.8964], ["O", 0.6131, 0.6325, 0.4589], ["Mg", 0.2721, 0.6326, 0.5138], ["Mg", 0.765, 0.9859, 0.7944], ["Al", 0.6107, 0.6882, 0.9168], ["O", 0.9882, 0.9019, 0.6244], ["Mg", 0.6063, 0.7387, 0.6009], ["O", 0.9353, 0.9425, 0.9141], ["Mg", 0.1748, 0.1116, 0.5115], ["O", 0.6024, 0.1809, 0.7116], ["Mg", 0.0409, 0.0059, 0.8033], ["Al", 0.8274, 0.9255, 0.6162], ["O", 0.7519, 0.7422, 0.903], ["Mg", 0.5076, 0.0212, 0.9418], ["Al", 0.0888, 0.8839, 0.5797], ["O", 0.2797, 0.9167, 0.7731], ["Mg", 0.4313, 0.0327, 0.7745], ["O", 0.7651, 0.8234, 0.7608], ["Mg", 0.4467, 0.1959, 0.8744], ["Mg", 0.4526, 0.1812, 0.6818], ["O", 0.1432, 0.8267, 0.6971], ["Mg", 0.0414, 0.777, 0.4842], ["O", 0.4064, 0.8139, 0.6731], ["O", 0.8224, 0.4277, 0.8368], ["Mg", 0.4974, 0.6173, 0.8448], ["O", 0.912, 0.38, 0.4568], ["O", 0.7806, 0.2471, 0.502], ["O", 0.5525, 0.1716, 0.6327], ["O", 0.8863, 0.1918, 0.8812], ["Al", 0.4337, 0.6657, 0.6587], ["Al", 0.1269, 0.2873, 0.7845], ["O", 0.0355, 0.5962, 0.4762], ["Al", 0.4599, 0.5383, 0.5757], ["O", 0.7027, 0.9388, 0.9512], ["Al", 0.2376, 0.088, 0.5993], ["Al", 0.6117, 0.2598, 0.8094], ["O", 0.814, 0.0386, 0.6535], ["O", 0.0348, 0.4129, 0.7879], ["O", 0.6637, 0.8717, 0.8299]]}, "structure_after_r2scan": {"lattice_angstrom": [[11.355, 0.0, 0.0], [0.0, 11.355, 0.0], [0.0, 0.0, 32.871]], "sites_fractional": [["Ga", 0.0024, 0.9893, 0.4291], ["In", 0.2294, 0.2188, 0.4333], ["Ga", 0.9858, 0.4992, 0.4339], ["In", 0.2599, 0.7623, 0.417], ["Ga", 0.5052, 0.9761, 0.4312], ["In", 0.7647, 0.2667, 0.435], ["Ga", 0.5123, 0.5226, 0.431], ["In", 0.7471, 0.7621, 0.4452], ["P", 0.1158, 0.3741, 0.3931], ["P", 0.3955, 0.1256, 0.3924], ["P", 0.1094, 0.8759, 0.3813], ["P", 0.3936, 0.6247, 0.3834], ["P", 0.6173, 0.3758, 0.3922], ["P", 0.8844, 0.1263, 0.3915], ["P", 0.6276, 0.8672, 0.3894], ["P", 0.8766, 0.6323, 0.3934], ["Ga", 0.0004, 0.2523, 0.3469], ["In", 0.2579, 0.007, 0.3453], ["Ga", 0.9931, 0.7437, 0.3447], ["In", 0.2482, 0.495, 0.3461], ["Ga", 0.5018, 0.2513, 0.3468], ["In", 0.7522, 0.0021, 0.3461], ["Ga", 0.5056, 0.7544, 0.344], ["In", 0.752, 0.5021, 0.3471], ["P", 0.1144, 0.125, 0.3022], ["P", 0.3856, 0.375, 0.3022], ["P", 0.1144, 0.625, 0.3022], ["P", 0.3856, 0.875, 0.3022], ["P", 0.6144, 0.125, 0.3022], ["P", 0.8856, 0.375, 0.3022], ["P", 0.6144, 0.625, 0.3022], ["P", 0.8856, 0.875, 0.3022], ["Ga", 0.0, 0.0, 0.2591], ["In", 0.25, 0.25, 0.2591], ["Ga", 0.0, 0.5, 0.2591], ["In", 0.25, 0.75, 0.2591], ["Ga", 0.5, 0.0, 0.2591], ["In", 0.75, 0.25, 0.2591], ["Ga", 0.5, 0.5, 0.2591], ["In", 0.75, 0.75, 0.2591], ["P", 0.1144, 0.375, 0.2159], ["P", 0.3856, 0.125, 0.2159], ["P", 0.1144, 0.875, 0.2159], ["P", 0.3856, 0.625, 0.2159], ["P", 0.6144, 0.375, 0.2159], ["P", 0.8856, 0.125, 0.2159], ["P", 0.6144, 0.875, 0.2159], ["P", 0.8856, 0.625, 0.2159], ["Ga", 0.0, 0.25, 0.1727], ["In", 0.25, 0.0, 0.1727], ["Ga", 0.0, 0.75, 0.1727], ["In", 0.25, 0.5, 0.1727], ["Ga", 0.5, 0.25, 0.1727], ["In", 0.75, 0.0, 0.1727], ["Ga", 0.5, 0.75, 0.1727], ["In", 0.75, 0.5, 0.1727], ["P", 0.1144, 0.125, 0.1295], ["P", 0.3856, 0.375, 0.1295], ["P", 0.1144, 0.625, 0.1295], ["P", 0.3856, 0.875, 0.1295], ["P", 0.6144, 0.125, 0.1295], ["P", 0.8856, 0.375, 0.1295], ["P", 0.6144, 0.625, 0.1295], ["P", 0.8856, 0.875, 0.1295], ["Ga", 0.9977, 0.0012, 0.0839], ["In", 0.2514, 0.2473, 0.0856], ["Ga", 0.9996, 0.4949, 0.086], ["In", 0.249, 0.752, 0.0862], ["Ga", 0.4954, 0.0037, 0.0877], ["In", 0.751, 0.2551, 0.0832], ["Ga", 0.4992, 0.5033, 0.0853], ["In", 0.7491, 0.7503, 0.086], ["P", 0.1263, 0.3843, 0.0435], ["P", 0.374, 0.1094, 0.043], ["P", 0.109, 0.8686, 0.0423], ["P", 0.389, 0.6332, 0.042], ["P", 0.609, 0.3827, 0.0392], ["P", 0.8914, 0.1346, 0.0362], ["P", 0.6173, 0.8884, 0.0463], ["P", 0.8638, 0.6024, 0.0432], ["Ga", 0.0509, 0.2393, 0.9983], ["In", 0.2465, 0.9748, 0.9914], ["Ga", 0.9981, 0.717, 0.0093], ["In", 0.2477, 0.5213, 0.9966], ["Ga", 0.4761, 0.2553, 0.0043], ["In", 0.7102, 0.0471, 0.0015], ["Ga", 0.5019, 0.7711, 0.0029], ["In", 0.7259, 0.5107, 0.987], ["Al", 0.6529, 0.111, 0.6723], ["O", 0.3352, 0.0942, 0.917], ["O", 0.0495, 0.4778, 0.7079], ["O", 0.5931, 0.0969, 0.5525], ["Al", 0.0291, 0.8392, 0.9303], ["O", 0.2023, 0.2624, 0.7455], ["O", 0.1293, 0.6, 0.5533], ["O", 0.5577, 0.0089, 0.4838], ["O", 0.3739, 0.3514, 0.9732], ["O", 0.224, 0.8081, 0.8574], ["O", 0.4832, 0.777, 0.8909], ["O", 0.7182, 0.2665, 0.6603], ["Mg", 0.0677, 0.3057, 0.5763], ["O", 0.1483, 0.425, 0.6175], ["O", 0.9065, 0.6761, 0.8235], ["O", 0.9865, 0.1723, 0.7867], ["O", 0.5904, 0.5824, 0.5657], ["Mg", 0.5788, 0.7815, 0.783], ["Al", 0.2805, 0.3396, 0.6207], ["O", 0.9617, 0.4085, 0.5422], ["O", 0.3921, 0.7493, 0.5237], ["Al", 0.9361, 0.0483, 0.8752], ["Al", 0.8141, 0.3034, 0.6201], ["Al", 0.9183, 0.3044, 0.5061], ["O", 0.8637, 0.7741, 0.6932], ["O", 0.9179, 0.7985, 0.9679], ["O", 0.7942, 0.9647, 0.5638], ["Mg", 0.7571, 0.7494, 0.8429], ["Al", 0.3261, 0.8624, 0.4938], ["O", 0.1894, 0.6733, 0.7604], ["Al", 0.9081, 0.164, 0.7379], ["Mg", 0.0073, 0.4841, 0.6485], ["Mg", 0.7551, 0.9147, 0.7119], ["Al", 0.3164, 0.8373, 0.8166], ["Mg", 0.2525, 0.91, 0.6596], ["O", 0.6287, 0.3805, 0.7783], ["Al", 0.5251, 0.9158, 0.8634], ["O", 0.3926, 0.6564, 0.6051], ["O", 0.7848, 0.4327, 0.9327], ["Mg", 0.8518, 0.2574, 0.8203], ["O", 0.9947, 0.8188, 0.5405], ["O", 0.0331, 0.7212, 0.8975], ["Mg", 0.5717, 0.309, 0.6228], ["O", 0.4274, 0.4002, 0.61], ["Al", 0.1479, 0.8238, 0.7523], ["Mg", 0.2265, 0.9851, 0.8854], ["Mg", 0.9545, 0.5147, 0.8354], ["Mg", 0.5088, 0.0246, 0.6008], ["O", 0.3968, 0.9569, 0.8364], ["O", 0.0619, 0.3152, 0.9489], ["Mg", 0.2465, 0.411, 0.7086], ["O", 0.7039, 0.1622, 0.8139], ["O", 0.8509, 0.4537, 0.625], ["Al", 0.6479, 0.2372, 0.5367], ["O", 0.6987, 0.3241, 0.5796], ["O", 0.8534, 0.6151, 0.5432], ["O", 0.1661, 0.1362, 0.9822], ["Mg", 0.3609, 0.83, 0.579], ["Mg", 0.6781, 0.4312, 0.8849], ["O", 0.4945, 0.9088, 0.7559], ["Al", 0.3018, 0.5904, 0.7858], ["O", 0.5993, 0.9573, 0.6807], ["Mg", 0.2462, 0.2392, 0.941], ["O", 0.3445, 0.9886, 0.6072], ["O", 0.8526, 0.3107, 0.7368], ["Al", 0.9358, 0.4427, 0.7433], ["Mg", 0.4039, 0.4576, 0.9241], ["O", 0.5976, 0.6664, 0.9706], ["O", 0.407, 0.867, 0.9682], ["O", 0.0725, 0.462, 0.8774], ["O", 0.516, 0.2864, 0.5156], ["O", 0.0135, 0.1447, 0.7019], ["O", 0.4428, 0.1999, 0.8044], ["O", 0.0486, 0.6509, 0.6489], ["O", 0.6913, 0.8124, 0.5083], ["O", 0.7524, 0.7711, 0.6135], ["O", 0.1509, 0.0531, 0.6478], ["O", 0.2969, 0.281, 0.6703], ["O", 0.1219, 0.075, 0.4547], ["Mg", 0.5607, 0.6879, 0.5135], ["Mg", 0.3096, 0.764, 0.9203], ["O", 0.6358, 0.6217, 0.8157], ["O", 0.0147, 0.1949, 0.5229], ["Al", 0.9961, 0.7872, 0.6657], ["O", 0.2004, 0.3002, 0.8241], ["O", 0.3937, 0.4435, 0.4559], ["O", 0.9306, 0.2063, 0.6055], ["O", 0.3046, 0.5262, 0.8363], ["O", 0.572, 0.6476, 0.6594], ["Mg", 0.6843, 0.3047, 0.7253], ["Mg", 0.186, 0.15, 0.698], ["O", 0.0199, 0.8438, 0.7804], ["Mg", 0.1848, 0.623, 0.6095], ["O", 0.3344, 0.4686, 0.7561], ["O", 0.4018, 0.7105, 0.8009], ["Mg", 0.0488, 0.7693, 0.8411], ["Al", 0.9939, 0.559, 0.5321], ["O", 0.2947, 0.239, 0.4939], ["Al", 0.6348, 0.9496, 0.5318], ["O", 0.5726, 0.1501, 0.9754], ["Mg", 0.1062, 0.5838, 0.9209], ["O", 0.8008, 0.0574, 0.7406], ["Mg", 0.9324, 0.0816, 0.5572], ["O", 0.1963, 0.8056, 0.6041], ["O", 0.2919, 0.5708, 0.6752], ["Al", 0.7179, 0.5026, 0.795], ["Mg", 0.7395, 0.6811, 0.6662], ["Mg", 0.4381, 0.119, 0.5102], ["O", 0.918, 0.8702, 0.4558], ["O", 0.2046, 0.7667, 0.4796], ["O", 0.1762, 0.8878, 0.9369], ["Mg", 0.3311, 0.3186, 0.7847], ["O", 0.3624, 0.4885, 0.5354], ["O", 0.8224, 0.5465, 0.7555], ["Mg", 0.6906, 0.1481, 0.8754], ["Al", 0.3899, 0.3678, 0.5014], ["Mg", 0.932, 0.3427, 0.9137], ["O", 0.5823, 0.293, 0.8658], ["O", 0.0958, 0.6219, 0.9795], ["O", 0.0827, 0.0353, 0.8591], ["Mg", 0.8781, 0.7296, 0.7651], ["Mg", 0.1503, 0.631, 0.7015], ["O", 0.1031, 0.0202, 0.5677], ["O", 0.3815, 0.8781, 0.4445], ["O", 0.2874, 0.5865, 0.9332], ["Mg", 0.7593, 0.506, 0.5733], ["O", 0.3468, 0.0345, 0.7037], ["Al", 0.4633, 0.9221, 0.7047], ["Mg", 0.9747, 0.0826, 0.65], ["Al", 0.2167, 0.4116, 0.8602], ["O", 0.3146, 0.3382, 0.8935], ["O", 0.5568, 0.049, 0.888], ["Al", 0.7995, 0.8514, 0.9355], ["O", 0.3117, 0.9963, 0.5188], ["Mg", 0.8275, 0.7819, 0.5472], ["O", 0.5471, 0.8742, 0.5727], ["O", 0.8671, 0.9829, 0.8334], ["O", 0.2307, 0.225, 0.5867], ["O", 0.5465, 0.5457, 0.8977], ["O", 0.6062, 0.6244, 0.4605], ["Mg", 0.2601, 0.6244, 0.5162], ["Mg", 0.7365, 0.9881, 0.7945], ["Al", 0.5925, 0.6879, 0.9174], ["O", 0.9663, 0.8918, 0.6245], ["Mg", 0.5866, 0.7265, 0.6034], ["O", 0.9162, 0.9434, 0.9142], ["Mg", 0.167, 0.1033, 0.5125], ["O", 0.5743, 0.1829, 0.7147], ["Mg", 0.0172, 0.0039, 0.8036], ["Al", 0.8051, 0.9169, 0.6158], ["O", 0.7329, 0.7431, 0.9033], ["Mg", 0.4952, 0.021, 0.9436], ["Al", 0.0735, 0.8697, 0.5813], ["O", 0.2474, 0.9178, 0.7764], ["Mg", 0.398, 0.0344, 0.7789], ["O", 0.7368, 0.8233, 0.7624], ["Mg", 0.4251, 0.1922, 0.8753], ["Mg", 0.4282, 0.1744, 0.6847], ["O", 0.12, 0.8216, 0.6985], ["Mg", 0.0324, 0.7701, 0.4853], ["O", 0.3889, 0.8079, 0.6769], ["O", 0.7972, 0.4287, 0.8367], ["Mg", 0.4732, 0.6145, 0.8463], ["O", 0.906, 0.3715, 0.4577], ["O", 0.7712, 0.24, 0.5031], ["O", 0.5321, 0.1512, 0.637], ["O", 0.8688, 0.1943, 0.8808], ["Al", 0.4139, 0.6599, 0.6613], ["Al", 0.0997, 0.2826, 0.7854], ["O", 0.0247, 0.5898, 0.4789], ["Al", 0.4462, 0.5267, 0.5784], ["O", 0.6852, 0.9391, 0.9518], ["Al", 0.2183, 0.0758, 0.6009], ["Al", 0.5857, 0.2617, 0.8112], ["O", 0.7909, 0.03, 0.652], ["O", 0.0089, 0.4096, 0.7896], ["O", 0.6362, 0.8736, 0.8314]]}, "definitions": "The barrier for holes is the channel's valence edge less the insulator's, and that for electrons is the insulator's conduction edge less the channel's. By our own rule, the glass's valence edge passes over one filled level for every 20 anions, which in oxides usually puts it 0.2 to 0.7 eV under the highest, and with nitrogen can put it further. Its conduction edge passes over up to as many empty levels that are spread over fewer than ten atoms.", "run_times": ["r²SCAN and HSE06 on the channel's crystal in our DFT code (8 atoms): 85 s on 16 vCPUs (Intel Xeon).", "melt, quench and vibrations of the glass with PET-MAD, 6 runs (132 atoms): 1,480 to 3,333 s each on 4 vCPUs (AMD EPYC, Intel Xeon).", "r²SCAN relaxation of the glass in our DFT code, 6 runs (132 atoms): 103 to 296 s each on 16 vCPUs (AMD EPYC).", "levels of the glass in our DFT code, once with HSE06 and twice with dielectric-dependent PBE0, 6 runs (132 atoms): 271 to 443 s each on 16 vCPUs (AMD EPYC).", "melt and quench of the insulator on the channel with PET-MAD, 10 runs (265 atoms): 565 to 5,473 s each on 16 vCPUs (AMD EPYC, Intel Xeon).", "r²SCAN relaxation of the stack in our DFT code, 10 runs (265 atoms): 177 to 570 s each on 16 vCPUs (AMD EPYC, Intel Xeon)."]}